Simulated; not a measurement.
{"formula": "Ba3OSeS", "space_group": "P2_1/m", "property": "effective masses", "method": {"name": "r²SCAN+rVV10 without spin–orbit coupling or phonons, as the bare bands' conductivity masses, averaged over each edge's carriers at 300 K", "program": "The DFT code and BoltzTraP2 26.3.1", "known_error": "In our tests against HSE06 with spin–orbit coupling, r²SCAN's mean masses were 8% off for the electrons of 12 semiconductors and 13% off for the holes of nine, which were mostly too light."}, "notes": ["A carrier's mass is the harmonic mean over directions.", "The distance to the next band is the least at one k-point, among the states within 0.1 eV of the edge.", "Coordinates of k are in the reciprocal axes of the conventional cell.", "The remaining notes are on the crystal's structure and ground state.", "The gap in r²SCAN+rVV10 is typically 20 to 30% too narrow, by our tests."], "structure": {"cell": {"a": 9.247, "b": 4.479, "c": 9.957, "beta": 101.39}, "sites": [["Ba", "2e", 0.0775, 0.25, 0.3385], ["Ba", "2e", 0.3289, 0.25, 0.986], ["Ba", "2e", 0.596, 0.25, 0.3416], ["O", "2e", 0.5929, 0.25, 0.1017], ["Se", "2e", 0.686, 0.25, 0.719], ["S", "2e", 0.1564, 0.25, 0.6499]], "relaxed_in": "r²SCAN+rVV10", "starting_structure": "a calculated one from the Alexandria database"}, "values": {"electron_mass_mₑ": 0.71, "electron_masses_by_direction_mₑ": {"at 11° from the normal to the ab plane": 0.41, "at 11° from a": 1.1, "along b": 1.1}, "electron_density_of_states_mass_mₑ": 0.74, "effective_density_of_conduction_states_at_300_K_per_cm3": 1.6e+19, "conduction_bottom_at": "Γ", "distance_to_the_next_conduction_band_eV": 0.5, "hole_mass_mₑ": 1.3, "hole_masses_by_direction_mₑ": {"along b": 0.65, "at 4° from a": 1.6, "at 4° from the normal to the ab plane": 9.9}, "hole_density_of_states_mass_mₑ": 3.0, "effective_density_of_valence_states_at_300_K_per_cm3": 1.3e+20, "valence_top_at": "zone-boundary point k = (0, 0, 0.5)", "distance_to_the_next_valence_band_eV": 0.02}, "ground_state": {"method": "r²SCAN+rVV10", "program": "dft", "energy_above_hull_meV_per_atom": 104, "magnetic_order": "none"}, "notes_on_the_results": {"notes": ["The valence band comes within 0.02 eV of its top at Γ too."]}, "run_times": {"this_property": ["r²SCAN+rVV10 single point with band energies, 6 runs (12 atoms, 30 k-points): from 10 s (bands at 46 k-points) to 23 s (bands at 320 k-points) on 16 vCPUs (AMD EPYC), summing to 1.8 min.", "r²SCAN+rVV10 single point with band energies (12 atoms, 30 k-points, bands at 1 k-point): 9 s on 4 vCPUs (AMD EPYC).", "BoltzTraP2, band interpolation and Boltzmann transport (12 atoms, 8 bands, 658 irreducible k-points): 29 s on 4 vCPUs (AMD EPYC).", "Together these used 31 vCPU-minutes."]}}